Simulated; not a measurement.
{"formula": "Sr3Au4Bi2", "space_group": "C2/m", "property": "orbital make-up of the electronic states", "method": {"name": "r²SCAN+rVV10, with Löwdin's projections of the states", "program": "our DFT code", "known_error": "In our tests on 61 crystals, our DFT code and VASP agreed within 0.05 eV on a centre and 1 point on a share nine times in ten, but another choice of orbitals often changes a share by 10 to 60% of itself, and typically moves a centre by 0.1 eV, or by 0.3 for an early metal's d and 0.7 for a metal's p."}, "notes": ["Our DFT code projects the states on free atoms' orbitals, made orthogonal by Löwdin's method, and our own script averages over energy, so counts and shares are approximate.", "A shell's centre is the mean energy of the middle 80% of its filled states, over all its element's atoms, and its marks are the means around their 10% and 90% points. Its count includes its share of the bonds, so a formally empty shell has one too.", "Energies are from the Fermi level, and states are counted down to −12 eV, or −17 for Bi 6s and Bi 6p. A shell may have gaps between its marks, so its centre is a mean and needn't be a level. Weight in a distant band can pull a mark far out, and the centre too.", "Densities of states are of both spins, and are converged to about 5%, except beside narrow peaks and in dips. Those at the Fermi level are averaged over about 0.1 eV, so beside a steep edge they take in its tail.", "The rest of the states lies in shells that aren't named, such as most elements' outer s, or in no orbital, as between the atoms. Most metals' empty p shells aren't projected on, so their neighbours' counts and shares take in part of that weight.", "The empty d shell of Sr is projected on for the shares, and not for the counts.", "The d shell of Sr is wide enough to take in part of the neighbours' states, so its weight at the Fermi level can be too high.", "These states are calculated without spin–orbit coupling, which would split Au 5d and Bi 6p."], "structure": {"cell": {"a": 11.83, "b": 4.751, "c": 9.417, "beta": 109.54}, "sites": [["Sr", "2a", 0, 0, 0], ["Sr", "4i", 0.3401, 0, 0.3276], ["Au", "4i", 0.0553, 0, 0.396], ["Au", "4i", 0.2753, 0, 0.949], ["Bi", "4i", 0.3844, 0, 0.7197]], "relaxed_in": "r²SCAN+rVV10", "starting_structure": "a calculated one from the Alexandria database"}, "values": {"filled_shells": {"Au 5d": {"electrons_per_atom": 9.8, "centre_eV": -4.2, "lower_mark_eV": -5.3, "upper_mark_eV": -2.9}, "Bi 6s": {"electrons_per_atom": 1.8, "centre_eV": -10.86, "lower_mark_eV": -11.2, "upper_mark_eV": -6.1}, "Bi 6p": {"electrons_per_atom": 4.3, "centre_eV": -2.16, "lower_mark_eV": -5.1, "upper_mark_eV": -0.4}}, "states_at_the_fermi_level_per_eV_per_atom": 0.27, "mean_states_per_eV_per_atom_in_ranges_from_the_fermi_level": {"−1.5 to 0 eV": 0.55, "−0.3 to 0 eV": 0.29, "0 to 0.3 eV": 0.22, "0 to 1.5 eV": 0.23}, "shares_at_the_fermi_level_percent": {"Bi 6p": 38, "Sr 4d": 27, "Au 5d": 15, "Bi 6s": 1, "the rest": 19}, "states_at_the_fermi_level_per_eV_per_atom_of_its_element": {"Sr 4d": 0.22, "Au 5d": 0.089, "Bi 6s": 0.012, "Bi 6p": 0.47}}, "ground_state": {"method": "r²SCAN+rVV10", "program": "our DFT code", "energy_above_hull_meV_per_atom": 28, "magnetic_order": "none"}, "notes_on_the_results": {"notes": ["Within 1.5 eV of the Fermi level the density of states, per eV and atom and averaged over about 0.1 eV, is highest (0.68) at −0.60 eV. It stays above half of that from −1.88 to −0.23 eV, which reaches beyond those 1.5 eV. Within 1.5 eV of the Fermi level it is lowest (0.16) at +0.40 eV."]}, "run_times": {"this_property": ["Our DFT code, r²SCAN+rVV10 single point with density of states, 2 runs (9 atoms, 256 k-points, 1,800-point k-mesh for the density of states): 53 to 59 s each on 16 vCPUs (AMD EPYC).", "Of these, the runs added for the analysis of the shells (methods run: r²SCAN+rVV10) used 14 vCPU-minutes.", "Of these, the runs added for the analysis of the Fermi level (methods run: r²SCAN+rVV10) used 16 vCPU-minutes.", "A calculation may also rest on runs that weren't added for it."]}}